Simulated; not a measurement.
{"formula": "KCuCl3", "space_group": "P2_1/c", "property": "a calculation that gave no result", "of": {"calculation": "magnetocrystalline anisotropy", "settings": {"functional": "r2SCAN", "self-consistent": false}}, "method": {"name": "magnetocrystalline anisotropy, for the crystal as relaxed in r²SCAN+U (U = 3 eV on Cu)", "program": "dft"}, "notes": ["The remaining notes are on the crystal's structure and ground state.", "In our tests on five chlorides and bromides, the gap in r²SCAN with a U was up to 1.5 eV too narrow.", "r²SCAN+U can choose the wrong magnetic order, or give one to a crystal that really has none."], "caution": "The crystal's structure or ground state is in some doubt; see the notes after the results.", "structure": {"cell": {"a": 4.026, "b": 13.818, "c": 8.743, "beta": 96.81}, "sites": [["K", "4e", 0.219, 0.1697, 0.4434], ["Cu", "4e", 0.2367, 0.5492, 0.6572], ["Cl", "4e", 0.181, 0.0988, 0.0337], ["Cl", "4e", 0.2712, 0.6988, 0.7634], ["Cl", "4e", 0.3209, 0.5079, 0.1792]], "relaxed_in": "r²SCAN+U (U = 3 eV on Cu)", "starting_structure": "a measured one from the Crystallography Open Database"}, "ground_state": {"method": "r²SCAN+U", "program": "dft", "energy_above_hull_meV_per_atom": 0, "magnetic_order": "antiferromagnetic"}, "notes_on_the_results": {"notes": ["The anisotropy is not settled, since second variation couldn't be solved, and self-consistent runs alone aren't made for an order of so low a symmetry. The finest k-mesh has 20 points, with a smearing of 0.05 eV.", "The remaining notes are on the crystal's structure and ground state.", "Learned potentials relaxed some other structures of this formula and put them higher, and DFT didn't calculate them, so one may still be lower."]}, "run_times": {"this_calculation": ["r²SCAN single point with force-theorem magnetic anisotropy, stopped by an error (20 atoms, 20 k-points, spin-polarised): 1.8 min on 16 vCPUs (AMD EPYC).", "r²SCAN single point (20 atoms, 20 k-points, spin-polarised): 73 s on 4 vCPUs (AMD EPYC).", "pymatgen, Ewald sums of magnetic dipoles: 1 s on 4 vCPUs (AMD EPYC).", "Together these used 34 vCPU-minutes."]}}